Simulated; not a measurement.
{"film": "Rh", "face": "Rh(111)", "precursor": "Rh(EtCp)(CO)2", "co_reactants": ["O2", "NH3"], "abbreviations": {"EtCpH": "1-ethylcyclopentadiene, C7H10", "EtCp": "ethylcyclopentadienyl, C7H9"}, "about": "A calculated cycle of thermal atomic layer deposition (ALD), in growth on one face of the film itself, so it says nothing of nucleation on another material. Its values are calculated, and use a measurement only where they say so. The precursor and the process may never have been tried, and volatility wasn't calculated. * marks an adsorbed species, (g) a gas and (s) a solid. Formulas show which atoms are joined, and no multiple bonds.", "caveat": "In rev-vdW-DF2's tests of this slab with Cl, CO and an adatom, a finer k-mesh than the energies' moved an energy of adsorption by up to 0.01 eV (0.6%), a wider cell (where the site was the same) by 0.04 eV (2.1%), and more held layers by 0.06 eV (3.0%), where the percentages are of those energies' mean size. The clean slab has no moment in rev-vdW-DF2, but r²SCAN+rVV10 has a magnetic state that is 3 meV an atom lower, which isn't used.", "series": ["Thermal ALD on Rh(111) with O2 and then NH3, in which the metal's precursor changes", "Thermal ALD on Rh(111) from Rh(EtCp)(CO)2, in which the co-reactant changes", "Thermal ALD from Rh(EtCp)(CO)2 and O2 and then NH3, in which the film or its face changes"], "conditions": "Rh(EtCp)(CO)2 at 10 Pa for 2 s, then O2 at 100 Pa for 10 s, then NH3 at 100 Pa for 10 s, each followed by 5 s in vacuum.", "method": {"slab": "The slab was cut from the crystal at rev-vdW-DF2's lattice (a = 3.811 Å), and is 6.6 Å thick, with its lowest 50% of atoms held.", "dft": "Plane-wave PAW DFT in our DFT code. Each adsorbed fragment and each step was calculated alone on a slab about 11 to 14 Å wide. Learned potentials proposed poses and paths, and rev-vdW-DF2 gave the structures and the adsorbates' harmonic vibrations. r²SCAN+rVV10, optB88-vdW and RPBE are single points on those. optB88-vdW is close kin to rev-vdW-DF2, so their agreement shows little. RPBE has no dispersion, and can leave a molecule unbound on those structures, which acts as a false barrier to its landing, so its kinetics means little for bulky precursors.", "network": "The steps were listed by rule: the loss of each ligand, the scissions of small fragments, chosen transfers of H and of ligands, and the ways to volatile products. A step outside that list may be faster. A metal complex or silane that any of our cycles doses is taken only in the pose in which it lands, even where a step makes it on the face. Some have a form that is lower by 0.2 to about 2 eV, so such a step can be far too slow. A larger ligand breaks down only by the one or two routes that a rough search with the learned potential PET-MAD found easiest, and takes H in one order. That choice matters: for one Ru precursor, adding other cycles' carbon fragments cut the growth 7 to 600 times, and the precursor's own deposition thousands of times.", "rates": "Harmonic transition-state theory, on the adsorbates' own modes less a saddle's lowest, with those under 50 cm⁻¹ raised to that, and ideal gases with their full entropy. There's no tunnelling, and equivalent paths count once. Diffusion and a molecule's landing in its adsorbed state are assumed to have no barrier. An atom joins or leaves a solid, with no barrier, as a bare adatom. On a flat face a lone one usually lies well above the solid, so the last ligand may leave more easily at a real step or island. A metal atom can also do so with one of the face's O, as at a kink, and in a further run with one halogen. Either can give etching, which may or may not be real. Where DFT's layers of a compound film's own elements, or of Al or Zn, gather into islands, atoms also pass straight between those and the solids, which can speed etching as well as growth, though a step's values are a lone adatom's. Other atoms first have to leave theirs.", "simulation": "Our own mean-field rate equations, with 15 sites a nm² and nothing fitted to measurements, ran from the clean face for up to 100 cycles. Residues can go on building up for thousands, so even a growth that isn't marked as still changing may later fall, or stop. By-products never return, one with a metal, Si or B but no C or H leaves no faster than its vapour pressure in that functional allows (where it isn't also a reactant, and the calculated solids and 100 Pa of O2 can make it up; RPBE's is often many powers of ten above the others', and can give false etching), and the face keeps its structure. In a cycle, residues stay on top and block the face, and a solid that their chemical potentials favour is only noted. The precursor was also run by itself, on the steps that all its cycles on this face share, and once more with its metal's carbides, nitrides, oxides and phosphides free to grow and one atomic layer of the film within reach. Any carbon of its own can also become graphite, with no barrier, in a third such run, and in no other. In those three its own O, and its N except on a nitride, are crowded as its other fragments are. No other solid has a surface of its own, so the model can miss the growth of an oxide that ends a real window. The cycles ended sooner only where they repeated exactly, or were very slow to integrate. Any others are marked as still changing if their deposit varied by over 5% plus 0.005 atoms a nm² in the last 30, unless they swing. A swing's mean can depend on the time steps. Bare foreign adatoms that are under 1e-20 a site name no solid, unless the face also holds islands of them, or bare carbon chains.", "crowding": "A fragment's binding weakens as in DFT's layers of it, or of one with the same two or more atoms other than H, and steeply beyond the densest, which a small cell can make too sharp for a large ligand. Any other, and NH3, is raised by the layer's spreading pressure times its van der Waals footprint, and if it's volatile by at most its binding. Any attraction in DFT's layers is left out, unless single atoms gather into islands. A gas with a calculated vapour pressure counts as volatile above 1e-4 Pa, a sharp switch that can itself start or stop the growth. Only this cycle's own layers lend their curves, so another cycle on this face may crowd the same fragment differently. A molecule that may lie on top of the layer takes almost no room, so one that evaporates slowly can pile up past a layer. A metal complex's saddle is raised as its reactants are, and any other by the mean of its two sides. There are no hydrogen bonds between unlike species, so NH3 and H2O are hindered too much. In 5678 of our rev-vdW-DF2 calculations of a fragment or a saddle in a layer of another, made after this rule was chosen, the mean rise was 0.52 eV, and 0.80 eV by this rule, whose mean error was 0.50 eV (77% of the rises' mean size). 40% of those layers were of O, CO, Cl or F, and 75% on pure metals. A full layer can jam, since a step's products need their whole size in it, which can give a false lack of growth. Growth can be very sensitive to those sizes: making one residue 7% smaller cut one cycle's a hundredfold, and giving fragments that differ only in H their own sizes, in place of one, moved some onsets by over 200 K, in several functionals alike. The model also assumes that H crowds only H, that bare metal atoms crowd only each other, that a co-reactant's own O, N, halogen, Si, B, Al or Zn species crowd only each other (but for O beside a halide or oxide precursor), and that all the rest crowd each other. In DFT's layers those groups do crowd each other. The assumption stands in for a real layer's defects and for reactions on top of it, so the groups' amounts can add up to more than a real face holds. One further run has a single group. Where a layer was calculated in two cells, and its lone fragment binds more strongly in the wider one than in the narrower, that gain counts as part of the crowding here, also for the fragments that take its curve, and so isn't in the printed steps."}, "checks_against_measurements": ["This model missed our pass mark against published processes (70% of each outcome right, and temperatures within 50 K, better than guessing their median and 75% in order). So did an earlier version, whose cases guided its changes. It ran at its own doses, on flat faces, and is fitted to no case, but wasn't built blind to any. Growth counted, self-limited or not, at any temperature that the paper tried, unless one foreign solid stayed favoured. The figures are rev-vdW-DF2's. Its new cases are too few for a pass. Of 6 processes that grew the metal, it grew it in 3, but all of those are just old cases with one more dose. In 6 that grew an oxide or a nitride, it grew no metal, but nothing else either. For 7 precursors, its temperatures of decomposition were a mean 219 K from the published ones (42% of the absolute temperature; +162 K with its sign), or 120 K (23%; +40 K) if their carbon can become graphite, against 85 K for guessing their median. Many of the published ones are only upper bounds, and one is disputed. On the old cases, which are no test of the changes, it grew the metal in 19 of the 24 that did (RPBE in 4, and rev-vdW-DF2 in 2 if every adsorbate crowds every other), and wrongly in 3 of the 11 that didn't. It was off by 78 K (16%; +58 K) in 18 lowest reported temperatures of growth, against 47 K for guessing, and by 267 K (50%; +255 K) in 8 of decomposition, or 126 K (24%; +37 K) with graphite, against 86 K. Temperatures outside 50 to 650 °C count as those ends, and without graphite 9 of the 15 precursors didn't decompose below 650 °C. Most of the processes that grew the metal burn the ligands of Ru, Rh or Ir, and none confirms the model's growth from a chloride, or of a silicide or an aluminide.", "Against the tabulated enthalpies of 26 whole reactions of 12 precursors (halides, carbonyls and RuO₄), for each molecule of precursor, the mean absolute error was 1.57 eV (47% of the mean size) in rev-vdW-DF2, 1.59 (47%) in r²SCAN+rVV10, 1.94 (57%) in optB88-vdW and 1.76 (52%) in RPBE. Every one was too far uphill in every method, so the methods' spread doesn't show this error. VASP repeated three of them in all but RPBE, and was a further 0.05 to 0.36 eV uphill (2% to 13% of the error). In rev-vdW-DF2, 93 differences between them of over 0.3 eV (5.1 on average) were 15% off, and 95% had the right sign. So rev-vdW-DF2 missed our pass mark (0.5 eV and 15%). For 3 that burn two precursors' ligands, the mean absolute error was 5.53 eV (8.9% of the mean size) in rev-vdW-DF2, 4.46 (7.1%) in r²SCAN+rVV10, 5.67 (9.1%) in optB88-vdW and 4.88 (7.8%) in RPBE. So rev-vdW-DF2 missed our pass mark (the same).", "Against 15 barriers of small molecules on Ru, Rh, Ir and NiAl, derived from measurements (three are those of functionals that match molecular beams, one of them RPBE), the mean absolute error was 0.41 eV (46% of the mean size) in rev-vdW-DF2, 0.50 (55%) in r²SCAN+rVV10, 0.35 (39%) in optB88-vdW and 0.16 (18%) in RPBE. On average rev-vdW-DF2 put the 7 from the gas 0.56 eV (77%) too low, the 5 splittings on the surface 0.29 eV (31%) too low and the 3 recombinations 0.28 eV (22%) too high. In rev-vdW-DF2, 29 differences between them of over 0.2 eV (0.87 on average) were 58% off, and 86% had the right sign. So rev-vdW-DF2 missed our pass mark (0.2 eV and 25%, with differences under 50% off and 85% right in sign). RPBE met it. Trends between faces are barely tested. No measured case had a halogen, a precursor or a large ligand, or was on Mo or a silicide.", "Against 9 binding energies of H, O and small molecules on Ru, Rh and Ir, derived from measurements, the mean absolute error was 0.33 eV (29% of the mean size) in rev-vdW-DF2, 0.49 (43%) in r²SCAN+rVV10, 0.33 (29%) in optB88-vdW and 0.29 (25%) in RPBE. In rev-vdW-DF2, all of them were too strong. RPBE's error is mostly that of NH₃ and two alkanes, which it binds too weakly or not at all. In rev-vdW-DF2, 7 differences between them of over 0.2 eV (0.61 on average) were 25% off, and 100% had the right sign. So rev-vdW-DF2 missed our pass mark (0.2 eV and 25%, with differences under 50% off and 85% right in sign). Trends between faces are barely tested. No measured case had a halogen, a precursor or a large ligand, or was on Mo or a compound."], "this_network": {"fragments": 114, "steps": {"with a saddle": 195, "with an estimated top": 2, "left out for want of a value": 1}, "layers": 17, "left_out": ["CH2* + O* → CH* + OH*"]}, "how_steps_are_given": "Each functional's list is the reaction energy and the barrier (electronic, in eV), and log10 of the rate constant per second at 200, 300 and 400 °C. All are for the bare face, and count from reactants that lie apart, so crowding changes them. A rate is the constant times each reactant's coverage, and a landing's is for one site at its dose's pressure. The bonds and the prefactor are rev-vdW-DF2's, and the prefactor goes with the electronic barrier at 300 °C. The lists of fastest steps rank only scissions, chosen transfers and desorption, and not additions or most other reverse steps, which may be faster.", "cycle": {"simulation": "rev-vdW-DF2's at 300 °C", "outcome": "self-limited growth", "its last cycle's balance for each Rh atom, to two figures, without traces but with side reactions, which an endless supply of gas can make huge": "Rh(EtCp)(CO)2(g) + 6.4 O2(g) → Rh(s) + 0.29 cyclo[C(CHCH3)CHCHCHCH](g) + 6.3 CO2(g) + 0.58 CO(g) + 1.8 H2(g) + 1.5 H2O(g)", "doubt": "For its gases to leave at 300 °C, the model's crowding has to weaken their binding: cyclo[C(CHCH3)CHCHCHCH]'s by at least 1.3 eV. On a real face they may stay, or react in another way.", "route": "One closed route along that cycle's net flows, for one unit of Rh. Others run beside it, so its net reaction needn't be the balance. On balance this route takes up no NH3.", "net": {"reaction": "Rh(EtCp)(CO)2(g) + 41/4 O2(g) → Rh(s) + 9 CO2(g) + 9/2 H2O(g)", "electronic energy, and free energy at 200, 300 and 400 °C with each gas at 1 bar, in eV": {"rev-vdW-DF2": [-43.11, -43.93, -44.16, -44.39], "r²SCAN+rVV10": [-42.69, -43.51, -43.74, -43.97], "optB88-vdW": [-43.09, -43.91, -44.14, -44.37], "RPBE": [-42.3, -43.12, -43.35, -43.58]}, "agreement": "The functionals agree on the sign at 300 °C, where they differ by up to 0.81 eV, or 2% of its mean size.", "by_other_methods": {"about": "Enthalpy at 298 K, partly from measurement. The gases and the solid's free atoms are in each method, in Gaussians, with rev-vdW-DF2's vibrations. The atoms condense by their elements' measured enthalpies of sublimation (CRC Handbook, 2000), and a compound forms from its elements in rev-vdW-DF2. It has no spin–orbit coupling, whose lowering of a heavy atom would put deposition further downhill. No rate or simulation uses it. Against the tabulated enthalpies of 12 reductions of gaseous halides and oxides by H₂, the mean absolute error was 0.46 eV (20% of the mean size) in ωB97M-V, 0.55 (23%) in ωB97M(2) and 0.35 (15%) in CCSD(T). So ωB97M-V missed our pass mark (0.5 eV and 15%). On the 26 reactions by which the slabs' methods were checked, the mean absolute error was 0.72 eV (21% of the mean size) in ωB97M-V, 0.85 (25%) in ωB97M(2) and 0.32 (9.4%) in CCSD(T). On the 3 that burn ligands, the mean absolute error was 1.68 eV (2.7% of the mean size) in ωB97M-V, 1.68 (2.7%) in ωB97M(2) and 0.32 (2.1%) in CCSD(T) (on the 1 that gave a value). No scored case had Rh or Ir.", "enthalpy_at_25_°C_eV": {"CCSD(T)": -45.44, "ωB97M-V": -45.15, "ωB97M(2)": -44.65}}}, "doses": [{"dose": "Rh(EtCp)(CO)2", "sum": "Rh(EtCp)(CO)2(g) + 9/2 O* → Rh(s) + CCHCHCHCCHC* + 2 CO2(g) + 5/2 H2O(g)", "steps": [{"step": "Rh(EtCp)(CO)2(g) → Rh(EtCp)(CO)2*", "rev-vdW-DF2": [-3.37, 0.0, 3.7, 3.7, 3.6], "r²SCAN+rVV10": [-3.89, 0.0, 3.7, 3.7, 3.6], "optB88-vdW": [-3.41, 0.0, 3.7, 3.7, 3.6], "RPBE": [-1.35, 0.0, 3.7, 3.7, 3.6]}, {"step": "Rh(EtCp)(CO)2* → Rh(CO)2* + (EtCp)*", "note": "Its top is the highest of several saddles.", "rev-vdW-DF2": [-0.74, 0.33, 10.4, 10.8, 11.1], "r²SCAN+rVV10": [-0.96, 0.23, 11.5, 11.7, 11.9], "optB88-vdW": [-0.57, 0.37, 10.0, 10.5, 10.9], "RPBE": [-0.05, 0.88, 4.6, 6.0, 7.0], "bonds_at_the_saddle": "Rh–C 2.94 Å", "log10_prefactor": 13.7}, {"step": "(EtCp)* → cyclo[C(CHCH3)CHCHCHCH]* + H*", "rev-vdW-DF2": [-0.46, 0.34, 10.3, 10.8, 11.2], "r²SCAN+rVV10": [-0.56, 0.31, 10.7, 11.1, 11.4], "optB88-vdW": [-0.39, 0.43, 9.4, 10.1, 10.5], "RPBE": [-0.27, 0.48, 8.9, 9.7, 10.2], "bonds_at_the_saddle": "C–H 1.42 Å", "log10_prefactor": 13.8}, {"step": "cyclo[C(CHCH3)CHCHCHCH]* → cyclo[C(CHCH2)CHCHCHCH]* + H*", "rev-vdW-DF2": [-0.15, 0.6, 7.4, 8.3, 9.0], "r²SCAN+rVV10": [-0.24, 0.57, 7.7, 8.6, 9.2], "optB88-vdW": [-0.04, 0.71, 6.2, 7.4, 8.2], "RPBE": [0.04, 0.75, 5.9, 7.1, 7.9], "bonds_at_the_saddle": "C–H 1.34 Å", "log10_prefactor": 13.6}, {"step": "cyclo[C(CHCH2)CHCHCHCH]* → cyclo[C(CHCH)CHCHCHCH]* + H*", "rev-vdW-DF2": [0.0, 0.54, 8.7, 9.5, 10.0], "r²SCAN+rVV10": [-0.07, 0.51, 9.0, 9.7, 10.2], "optB88-vdW": [0.11, 0.64, 7.6, 8.5, 9.2], "RPBE": [0.12, 0.66, 7.4, 8.4, 9.1], "bonds_at_the_saddle": "C–H 1.61 Å", "log10_prefactor": 14.2}, {"step": "cyclo[C(CHCH)CHCHCHCH]* → cyclo[C(CHC)CHCHCHCH]* + H*", "rev-vdW-DF2": [0.0, 0.55, 8.5, 9.3, 9.9], "r²SCAN+rVV10": [-0.05, 0.56, 8.4, 9.3, 9.9], "optB88-vdW": [0.05, 0.62, 7.8, 8.8, 9.4], "RPBE": [0.02, 0.59, 8.0, 9.0, 9.6], "bonds_at_the_saddle": "C–H 1.59 Å", "log10_prefactor": 14.2}, {"step": "cyclo[C(CHC)CHCHCHCH]* → CHCHCHCHCCHC*", "rev-vdW-DF2": [0.27, 1.13, 1.5, 3.5, 4.9], "r²SCAN+rVV10": [0.23, 1.18, 0.9, 3.1, 4.5], "optB88-vdW": [0.34, 1.2, 0.8, 2.9, 4.4], "RPBE": [0.34, 1.2, 0.7, 2.9, 4.4], "bonds_at_the_saddle": "C–C 1.96 Å", "log10_prefactor": 13.5}, {"step": "CHCHCHCHCCHC* → CCHCHCHCCHC* + H*", "rev-vdW-DF2": [-0.17, 0.43, 9.6, 10.3, 10.7], "r²SCAN+rVV10": [-0.29, 0.35, 10.4, 10.9, 11.3], "optB88-vdW": [-0.1, 0.51, 8.8, 9.6, 10.2], "RPBE": [-0.12, 0.49, 9.0, 9.7, 10.3], "bonds_at_the_saddle": "C–H 1.55 Å", "log10_prefactor": 14.0}, {"step": "Rh(CO)2* → Rh(CO)* + CO*", "rev-vdW-DF2": [0.16, 0.29, 10.0, 10.6, 11.0], "r²SCAN+rVV10": [0.25, 0.35, 9.4, 10.1, 10.5], "optB88-vdW": [0.13, 0.24, 10.6, 11.0, 11.4], "RPBE": [0.0, 0.12, 11.8, 12.0, 12.2], "bonds_at_the_saddle": "Rh–O 3.14 Å", "log10_prefactor": 13.1}, {"step": "Rh(CO)* → Rh* + CO*", "rev-vdW-DF2": [0.14, 0.35, 9.2, 9.9, 10.3], "r²SCAN+rVV10": [0.17, 0.31, 9.6, 10.2, 10.6], "optB88-vdW": [0.18, 0.34, 9.3, 9.9, 10.4], "RPBE": [0.25, 0.42, 8.5, 9.3, 9.8], "bonds_at_the_saddle": "Rh–C 2.54 Å", "log10_prefactor": 12.9}, {"step": "Rh* → Rh(s)", "reaction_energy_eV": {"rev-vdW-DF2": -1.55, "r²SCAN+rVV10": -1.62, "optB88-vdW": -1.47, "RPBE": -1.36}}, {"step": "CO* + O* → CO2*", "times": "2", "rev-vdW-DF2": [0.95, 1.43, -2.1, 0.6, 2.5], "r²SCAN+rVV10": [1.12, 1.54, -3.2, -0.3, 1.7], "optB88-vdW": [0.86, 1.39, -1.6, 1.0, 2.9], "RPBE": [0.38, 1.36, -1.2, 1.3, 3.1], "bonds_at_the_saddle": "O–C 1.78 Å", "log10_prefactor": 13.2}, {"step": "CO2* → CO2(g)", "times": "2", "rev-vdW-DF2": [0.17, 0.17, 12.3, 12.4, 12.5], "r²SCAN+rVV10": [0.27, 0.27, 11.3, 11.6, 11.8], "optB88-vdW": [0.23, 0.23, 11.7, 11.9, 12.1], "RPBE": [-0.11, 0.0, 13.0, 13.1, 13.1], "log10_prefactor": 14.0}, {"step": "H* + O* → OH*", "times": "5", "rev-vdW-DF2": [0.29, 1.29, 0.6, 2.9, 4.5], "r²SCAN+rVV10": [0.29, 1.4, -0.6, 1.9, 3.7], "optB88-vdW": [0.25, 1.3, 0.4, 2.8, 4.4], "RPBE": [0.3, 1.27, 0.8, 3.1, 4.7], "bonds_at_the_saddle": "O–H 1.36 Å", "log10_prefactor": 14.2}, {"step": "2 OH* → H2O* + O*", "times": "5/2", "rev-vdW-DF2": [-0.26, 0.11, 12.1, 12.2, 12.2], "r²SCAN+rVV10": [-0.11, 0.26, 10.5, 10.9, 11.1], "optB88-vdW": [-0.26, 0.11, 12.1, 12.2, 12.2], "RPBE": [-0.53, 0.0, 13.0, 13.1, 13.1], "bonds_at_the_saddle": "O–H 1.32 Å, H–O 1.14 Å", "log10_prefactor": 13.2}, {"step": "H2O* → H2O(g)", "times": "5/2", "rev-vdW-DF2": [0.5, 0.5, 10.1, 10.8, 11.3], "r²SCAN+rVV10": [0.64, 0.64, 8.6, 9.6, 10.2], "optB88-vdW": [0.51, 0.51, 10.0, 10.7, 11.2], "RPBE": [0.08, 0.08, 13.0, 13.1, 13.1], "log10_prefactor": 15.2}]}, {"dose": "O2", "sum": "CCHCHCHCCHC* + 41/4 O2(g) → 7 CO2(g) + 2 H2O(g) + 9/2 O*", "steps": [{"step": "O2(g) → O2*", "times": "41/4", "rev-vdW-DF2": [-1.7, 0.0, 5.2, 5.1, 5.1], "r²SCAN+rVV10": [-1.71, 0.0, 5.2, 5.1, 5.1], "optB88-vdW": [-1.73, 0.0, 5.2, 5.1, 5.1], "RPBE": [-0.92, 0.0, 5.2, 5.1, 5.1]}, {"step": "O2* → 2 O*", "times": "41/4", "rev-vdW-DF2": [-2.72, 0.09, 12.3, 12.4, 12.5], "r²SCAN+rVV10": [-2.93, 0.15, 11.6, 11.9, 12.0], "optB88-vdW": [-2.72, 0.08, 12.4, 12.5, 12.6], "RPBE": [-2.58, 0.11, 12.0, 12.2, 12.3], "bonds_at_the_saddle": "O–O 1.65 Å", "log10_prefactor": 13.2}, {"step": "CCHCHCHCCHC* + O* → CCHCCHCHCHCO*", "rev-vdW-DF2": [0.11, 1.67, -4.5, -1.4, 0.7], "r²SCAN+rVV10": [0.18, 1.84, -6.3, -2.9, -0.5], "optB88-vdW": [0.1, 1.68, -4.6, -1.5, 0.7], "RPBE": [0.03, 1.68, -4.6, -1.5, 0.7], "bonds_at_the_saddle": "C–O 1.91 Å", "log10_prefactor": 13.3}, {"step": "CCHCCHCHCHCO* → CHCHCHCCHC* + CO*", "rev-vdW-DF2": [-0.47, 0.75, 6.4, 7.8, 8.7], "r²SCAN+rVV10": [-0.46, 0.83, 5.6, 7.0, 8.1], "optB88-vdW": [-0.41, 0.74, 6.6, 7.9, 8.8], "RPBE": [-0.6, 0.54, 8.6, 9.6, 10.2], "bonds_at_the_saddle": "C–C 1.81 Å", "log10_prefactor": 14.3}, {"step": "CHCHCHCCHC* → CCHCHCCHC* + H*", "rev-vdW-DF2": [-0.27, 0.34, 10.7, 11.1, 11.5], "r²SCAN+rVV10": [-0.34, 0.31, 10.9, 11.4, 11.7], "optB88-vdW": [-0.22, 0.39, 10.1, 10.6, 11.0], "RPBE": [-0.24, 0.37, 10.3, 10.8, 11.2], "bonds_at_the_saddle": "C–H 1.56 Å", "log10_prefactor": 14.1}, {"step": "CCHCHCCHC* + O* → CCHCHC(O)CHC*", "rev-vdW-DF2": [0.36, 1.25, 0.0, 2.3, 4.0], "r²SCAN+rVV10": [0.38, 1.45, -2.2, 0.5, 2.4], "optB88-vdW": [0.33, 1.14, 1.1, 3.2, 4.8], "RPBE": [0.3, 1.11, 1.4, 3.5, 4.9], "bonds_at_the_saddle": "C–O 2.02 Å", "log10_prefactor": 13.2}, {"step": "CCHCHC(O)CHC* → CCHCO* + CHCHC*", "rev-vdW-DF2": [0.11, 0.86, 4.7, 6.3, 7.4], "r²SCAN+rVV10": [0.06, 0.98, 3.4, 5.2, 6.5], "optB88-vdW": [0.14, 0.84, 5.0, 6.5, 7.6], "RPBE": [0.04, 0.66, 6.9, 8.1, 8.9], "bonds_at_the_saddle": "C–C 1.93 Å", "log10_prefactor": 13.9}, {"step": "CCHCO* → CHC* + CO*", "rev-vdW-DF2": [-0.61, 0.63, 8.0, 9.1, 9.9], "r²SCAN+rVV10": [-0.65, 0.71, 7.1, 8.4, 9.3], "optB88-vdW": [-0.57, 0.55, 8.8, 9.8, 10.5], "RPBE": [-0.71, 0.41, 10.3, 11.0, 11.6], "bonds_at_the_saddle": "C–C 2.02 Å", "log10_prefactor": 14.7}, {"step": "CHCHC* → CCHC* + H*", "rev-vdW-DF2": [0.23, 0.75, 6.4, 7.6, 8.4], "r²SCAN+rVV10": [0.19, 0.75, 6.4, 7.6, 8.4], "optB88-vdW": [0.32, 0.84, 5.5, 6.8, 7.8], "RPBE": [0.29, 0.81, 5.8, 7.1, 8.0], "bonds_at_the_saddle": "C–H 1.63 Å", "log10_prefactor": 14.2}, {"step": "CCHC* → CHC* + C*", "rev-vdW-DF2": [-0.02, 1.13, 2.1, 4.2, 5.6], "r²SCAN+rVV10": [-0.18, 1.13, 2.2, 4.2, 5.6], "optB88-vdW": [0.04, 1.13, 2.2, 4.2, 5.6], "RPBE": [0.07, 1.18, 1.6, 3.7, 5.2], "bonds_at_the_saddle": "C–C 2.15 Å", "log10_prefactor": 14.1}, {"step": "CHC* → CH* + C*", "times": "2", "rev-vdW-DF2": [-0.45, 0.87, 3.6, 5.2, 6.3], "r²SCAN+rVV10": [-0.57, 0.85, 3.9, 5.4, 6.5], "optB88-vdW": [-0.45, 0.86, 3.7, 5.2, 6.3], "RPBE": [-0.42, 0.87, 3.6, 5.1, 6.3], "bonds_at_the_saddle": "C–C 2.29 Å", "log10_prefactor": 12.8}, {"step": "CH* + O* → HCO*", "times": "2", "rev-vdW-DF2": [0.4, 1.68, -4.6, -1.5, 0.7], "r²SCAN+rVV10": [0.52, 1.84, -6.3, -2.9, -0.4], "optB88-vdW": [0.36, 1.69, -4.6, -1.5, 0.7], "RPBE": [0.28, 1.66, -4.4, -1.3, 0.9], "bonds_at_the_saddle": "C–O 1.81 Å", "log10_prefactor": 13.3}, {"step": "HCO* → CO* + H*", "times": "2", "rev-vdW-DF2": [-1.08, 0.34, 10.3, 10.8, 11.2], "r²SCAN+rVV10": [-1.15, 0.31, 10.7, 11.2, 11.5], "optB88-vdW": [-1.01, 0.39, 9.8, 10.4, 10.9], "RPBE": [-1.15, 0.35, 10.2, 10.8, 11.2], "bonds_at_the_saddle": "C–H 1.19 Å", "log10_prefactor": 13.9}, {"step": "C* + O* → CO*", "times": "3", "rev-vdW-DF2": [-0.96, 1.84, -6.1, -2.7, -0.3], "r²SCAN+rVV10": [-0.79, 2.03, -8.2, -4.4, -1.8], "optB88-vdW": [-1.0, 1.84, -6.1, -2.7, -0.3], "RPBE": [-1.24, 1.8, -5.7, -2.4, 0.0], "bonds_at_the_saddle": "C–O 1.86 Å", "log10_prefactor": 13.5}, {"step": "CO* + O* → CO2*", "times": "7", "values": "as above"}, {"step": "CO2* → CO2(g)", "times": "7", "values": "as above"}, {"step": "H* + O* → OH*", "times": "4", "values": "as above"}, {"step": "2 OH* → H2O* + O*", "times": "2", "values": "as above"}, {"step": "H2O* → H2O(g)", "times": "2", "values": "as above"}]}]}, "competing_reactions": {"fastest_steps_of_each_reactant_and_ligand": {"Rh(EtCp)(CO)2*": [{"step": "Rh(EtCp)(CO)2* → Rh(EtCp)(CO)* + CO*", "rev-vdW-DF2": [-0.55, 0.04, 12.6, 12.6, 12.7], "r²SCAN+rVV10": [-0.57, 0.02, 12.8, 12.8, 12.8], "optB88-vdW": [-0.49, 0.04, 12.6, 12.6, 12.7], "RPBE": [-0.53, 0.1, 11.9, 12.1, 12.2], "bonds_at_the_saddle": "Rh–C 2.46 Å", "log10_prefactor": 13.0}, {"step": "Rh(EtCp)(CO)2* → Rh(CO)2* + (EtCp)*", "values": "as above"}, {"step": "Rh(EtCp)(CO)2* → Rh(cyclo[C(CHCH3)CHCHCHCH])(CO)2* + H*", "rev-vdW-DF2": [-0.81, 0.53, 8.9, 9.6, 10.1], "r²SCAN+rVV10": [-1.08, 0.5, 9.3, 9.9, 10.4], "optB88-vdW": [-0.56, 0.62, 8.0, 8.9, 9.5], "RPBE": [0.07, 0.83, 5.7, 7.0, 7.9], "bonds_at_the_saddle": "C–H 1.57 Å", "log10_prefactor": 14.3}, {"step": "Rh(EtCp)(CO)2* → Rh(EtCp)(CO)2(g)", "rev-vdW-DF2": [3.37, 3.37, -16.7, -10.5, -6.2], "r²SCAN+rVV10": [3.89, 3.89, -22.2, -15.1, -10.1], "optB88-vdW": [3.41, 3.41, -17.1, -10.9, -6.5], "RPBE": [1.35, 1.35, 4.8, 7.2, 8.9], "log10_prefactor": 19.1}], "O2*": [{"step": "O2* → 2 O*", "values": "as above"}, {"step": "O2* → O2(g)", "rev-vdW-DF2": [1.7, 1.7, -1.0, 2.1, 4.2], "r²SCAN+rVV10": [1.71, 1.71, -1.1, 2.0, 4.1], "optB88-vdW": [1.73, 1.73, -1.3, 1.8, 3.9], "RPBE": [0.92, 0.92, 7.3, 8.9, 10.0], "log10_prefactor": 17.0}], "NH3*": [{"step": "NH3* → NH3(g)", "rev-vdW-DF2": [1.14, 1.14, 4.3, 6.2, 7.5], "r²SCAN+rVV10": [1.26, 1.26, 3.0, 5.1, 6.5], "optB88-vdW": [1.13, 1.13, 4.4, 6.2, 7.5], "RPBE": [0.59, 0.59, 10.1, 11.0, 11.6], "log10_prefactor": 16.2}, {"step": "NH3* + O* → NH2* + OH*", "rev-vdW-DF2": [0.42, 1.04, 2.2, 4.0, 5.2], "r²SCAN+rVV10": [0.34, 1.04, 2.1, 3.9, 5.2], "optB88-vdW": [0.44, 1.03, 2.2, 4.0, 5.3], "RPBE": [0.59, 1.06, 1.9, 3.7, 5.0], "bonds_at_the_saddle": "N–H 2.11 Å, H–O 0.99 Å", "log10_prefactor": 13.1}, {"step": "NH3* + NH* → 2 NH2*", "rev-vdW-DF2": [0.42, 1.15, 1.4, 3.3, 4.6], "r²SCAN+rVV10": [0.39, 1.19, 1.0, 2.9, 4.3], "optB88-vdW": [0.41, 1.15, 1.4, 3.3, 4.6], "RPBE": [0.48, 1.18, 1.1, 3.1, 4.4], "bonds_at_the_saddle": "N–H 1.21 Å, H–N 1.38 Å", "log10_prefactor": 13.4}, {"step": "NH3* → NH2* + H*", "rev-vdW-DF2": [0.13, 1.37, -0.7, 1.6, 3.2], "r²SCAN+rVV10": [0.05, 1.38, -0.8, 1.5, 3.1], "optB88-vdW": [0.19, 1.42, -1.3, 1.1, 2.7], "RPBE": [0.29, 1.52, -2.3, 0.2, 2.0], "bonds_at_the_saddle": "N–H 1.43 Å", "log10_prefactor": 13.6}], "(EtCp)*": [{"step": "(EtCp)* → cyclo[C(CHCH3)CHCHCHCH]* + H*", "values": "as above"}, {"step": "(EtCp)* + O* → cyclo[C(CHCH3)CHCHCHCH]* + OH*", "rev-vdW-DF2": [-0.17, 1.08, 2.7, 4.5, 5.8], "r²SCAN+rVV10": [-0.27, 1.16, 1.8, 3.8, 5.2], "optB88-vdW": [-0.14, 1.08, 2.7, 4.5, 5.8], "RPBE": [0.03, 1.02, 3.3, 5.0, 6.2], "bonds_at_the_saddle": "C–H 1.44 Å, H–O 1.14 Å", "log10_prefactor": 14.0}], "CO*": [{"step": "CO* → CO(g)", "rev-vdW-DF2": [2.1, 2.1, -5.7, -1.9, 0.7], "r²SCAN+rVV10": [2.3, 2.3, -7.8, -3.7, -0.8], "optB88-vdW": [2.0, 2.0, -4.6, -1.0, 1.5], "RPBE": [1.58, 1.58, -0.2, 2.7, 4.6], "log10_prefactor": 16.6}, {"step": "CO* → C* + O*", "rev-vdW-DF2": [0.96, 2.8, -16.9, -11.8, -8.2], "r²SCAN+rVV10": [0.79, 2.83, -17.2, -12.1, -8.4], "optB88-vdW": [1.0, 2.84, -17.4, -12.2, -8.5], "RPBE": [1.24, 3.04, -19.5, -13.9, -10.0], "bonds_at_the_saddle": "C–O 1.86 Å", "log10_prefactor": 12.8}]}, "the_precursor_alone": {"about": "One dose and purge of the precursor on the clean face at 400 °C, in rev-vdW-DF2's simulation.", "gases_given_off_less_taken_up_per_nm2": {"H2(g)": 9.5, "CO(g)": 9.3, "Rh(EtCp)(CO)2(g)": -4.7, "cyclo[C(CHCH3)CHCHCHCH](g)": 1.8}, "left_on_each_nm2": {"CCHCHC(C)CHC*": 2.9}, "one_of_its_routes": "Rh(EtCp)(CO)2(g) → Rh(s) + cyclo[C(CHCH3)CHCHCHCH](g) + 2 CO(g) + 1/2 H2(g)", "steps": [{"step": "Rh(EtCp)(CO)2(g) → Rh(EtCp)(CO)2*", "values": "as above"}, {"step": "Rh(EtCp)(CO)2* → Rh(EtCp)(CO)* + CO*", "values": "as above"}, {"step": "Rh(EtCp)(CO)* → Rh(EtCp)* + CO*", "rev-vdW-DF2": [-0.06, 0.11, 11.5, 11.7, 11.9], "r²SCAN+rVV10": [-0.08, 0.08, 11.8, 12.0, 12.1], "optB88-vdW": [-0.01, 0.1, 11.6, 11.8, 12.0], "RPBE": [-0.15, 0.06, 12.0, 12.1, 12.2], "bonds_at_the_saddle": "Rh–C 2.71 Å", "log10_prefactor": 12.7}, {"step": "Rh(EtCp)* → Rh(cyclo[C(CHCH3)CHCHCHCH])* + H*", "rev-vdW-DF2": [-0.28, 0.82, 5.4, 6.6, 7.5], "r²SCAN+rVV10": [-0.47, 0.79, 5.7, 6.9, 7.7], "optB88-vdW": [-0.08, 0.92, 4.3, 5.7, 6.8], "RPBE": [0.58, 1.18, 1.5, 3.4, 4.8], "bonds_at_the_saddle": "C–H 1.57 Å", "log10_prefactor": 13.8}, {"step": "Rh(cyclo[C(CHCH3)CHCHCHCH])* → Rh* + cyclo[C(CHCH3)CHCHCHCH]*", "rev-vdW-DF2": [-0.01, 0.33, 9.3, 9.9, 10.3], "r²SCAN+rVV10": [0.01, 0.34, 9.1, 9.8, 10.2], "optB88-vdW": [-0.06, 0.29, 9.7, 10.2, 10.6], "RPBE": [0.03, 0.44, 8.1, 8.9, 9.4], "bonds_at_the_saddle": "Rh–C 2.57 Å", "log10_prefactor": 12.7}, {"step": "cyclo[C(CHCH3)CHCHCHCH]* → cyclo[C(CHCH3)CHCHCHCH](g)", "rev-vdW-DF2": [3.64, 3.64, -19.2, -12.5, -7.9], "r²SCAN+rVV10": [4.16, 4.16, -24.9, -17.2, -11.8], "optB88-vdW": [3.5, 3.5, -17.7, -11.3, -6.8], "RPBE": [1.64, 1.64, 2.0, 5.0, 7.1], "log10_prefactor": 19.4}, {"step": "CO* → CO(g)", "times": "2", "values": "as above"}, {"step": "2 H* → H2*, with no saddle by assumption", "times": "1/2", "note": "Many starts of H2* fell apart as they relaxed on the learned potential PET-MAD, so the simulation lets it split and rejoin with no saddle, beside any path that has one. DFT didn't test that.", "reaction_energy_eV": {"rev-vdW-DF2": 0.57, "r²SCAN+rVV10": 0.62, "optB88-vdW": 0.53, "RPBE": 0.53}}, {"step": "H2* → H2(g)", "times": "1/2", "rev-vdW-DF2": [0.47, 0.47, 9.4, 10.2, 10.7], "r²SCAN+rVV10": [0.65, 0.65, 7.4, 8.6, 9.3], "optB88-vdW": [0.39, 0.39, 10.3, 10.9, 11.3], "RPBE": [0.22, 0.22, 12.0, 12.3, 12.6], "log10_prefactor": 14.3}, {"step": "Rh* → Rh(s)", "values": "as above"}]}, "by_thermodynamics": {"about": "Each reactant's most favourable overall reaction by itself or with the film, whatever its rate, among the calculated solids and this network's gases, by rev-vdW-DF2's free energy at 300 °C.", "Rh(EtCp)(CO)2": {"reaction": "Rh(EtCp)(CO)2(g) → Rh(s) + 23/4 C(s) + CO2(g) + 9/4 CH4(g)", "electronic energy, and free energy at 200, 300 and 400 °C with each gas at 1 bar, in eV": {"rev-vdW-DF2": [-3.59, -4.76, -4.98, -5.18], "r²SCAN+rVV10": [-3.7, -4.86, -5.08, -5.29], "optB88-vdW": [-3.64, -4.8, -5.02, -5.23], "RPBE": [-2.69, -3.86, -4.08, -4.28]}, "agreement": "The functionals agree on the sign at 300 °C, where they differ by up to 1.00 eV, or 21% of its mean size."}, "O2": {"reaction": "Rh(s) + O2(g) → RhO2(s)", "electronic energy, and free energy at 200, 300 and 400 °C with each gas at 1 bar, in eV": {"rev-vdW-DF2": [-2.83, -1.84, -1.65, -1.45], "r²SCAN+rVV10": [-3.03, -2.04, -1.85, -1.66], "optB88-vdW": [-3.05, -2.07, -1.87, -1.68], "RPBE": [-1.83, -0.85, -0.65, -0.46]}, "agreement": "The functionals agree on the sign at 300 °C, where they differ by up to 1.22 eV, or 81% of its mean size."}, "NH3": {"reaction": "NH3(g) → 3/2 H2(g) + 1/2 N2(g)", "electronic energy, and free energy at 200, 300 and 400 °C with each gas at 1 bar, in eV": {"rev-vdW-DF2": [0.84, -0.01, -0.12, -0.24], "r²SCAN+rVV10": [0.99, 0.14, 0.03, -0.09], "optB88-vdW": [0.77, -0.08, -0.19, -0.31], "RPBE": [0.8, -0.05, -0.16, -0.28]}, "agreement": "The functionals disagree on the sign at 300 °C, where they differ by up to 0.22 eV, or 176% of its mean size."}}, "decomposition_in_the_gas": {"method": "Single points in Gaussian bases in our DFT code, on PBE0-D3(BJ) structures, for the single steps that a search with the learned potential OrbMol-v2 found likeliest. Saddles have transition-state theory's rates, and bonds that break without one a ceiling, from rejoining at every collision. The rates are for 10 Pa of the vapour in 100 Pa of N2, and are forward ones alone, so less is lost where the products rejoin. Surfaces, chains and routes of several steps aren't counted, and can be far faster. Against 5 measured rates of silanes' and aluminium alkyls' eliminations at high pressure, the rates were off by a mean factor of 18.1 in ωB97M-V, 19.8 in PBE0-D3(BJ) and 86.0 in r²SCAN-D4. As free-energy barriers, in ωB97M-V, 8 differences between them of over 0.2 eV (0.68 on average) were 29% off, and 100% had the right sign. So ωB97M-V missed our pass mark (tenfold, with differences under 50% off and 85% right in sign). No transition metal's rate was checked, nor the slowing at low pressure. These rates aren't in the simulation.", "Rh(EtCp)(CO)2": {"fastest_at_400_°C": "Rh(EtCp)(CO)2 → Rh(EtCp)(CO) + CO", "log10 of a ceiling on the calculated channels' forward rate per second at 200, 300 and 400 °C": {"ωB97M-V": [-4.7, -0.7, 2.1], "PBE0-D3(BJ)": [-7.9, -3.3, -0.1], "r²SCAN-D4": [-9.3, -4.5, -1.1], "ωB97M(2)": [-7.3, -2.9, 0.3], "CCSD(T)": [-6.4, -2.1, 0.9]}}, "O2": {"fastest_at_400_°C": "O2 → 2 O", "log10 of a ceiling on the calculated channels' forward rate per second at 200, 300 and 400 °C": {"ωB97M-V": [-48.3, -38.7, -32.0], "PBE0-D3(BJ)": [-49.1, -39.4, -32.5], "r²SCAN-D4": [-51.4, -41.2, -34.1], "ωB97M(2)": [-47.9, -38.4, -31.7], "CCSD(T)": [-45.8, -36.6, -30.2]}}, "NH3": {"fastest_at_400_°C": "NH3 → NH2 + H", "log10 of a ceiling on the calculated channels' forward rate per second at 200, 300 and 400 °C": {"ωB97M-V": [-38.2, -29.6, -23.6], "PBE0-D3(BJ)": [-36.8, -28.6, -22.7], "r²SCAN-D4": [-36.3, -28.1, -22.3], "ωB97M(2)": [-38.4, -29.8, -23.8], "CCSD(T)": [-37.9, -29.4, -23.5]}}}}, "simulated_growth": {"about": "Simulated every 25 °C. Growth is the metal's atoms a nm² in the last cycle, and counts from 0.15. It's unlimited, as in chemical vapour deposition, if it's over 30 or if a dose of the precursor by itself still deposits over a quarter as much after 200 to 1,900 s of it, on the shared steps, which lack any traps or routes that this cycle's add. That deposit may then still be changing, by tenfold or more. What one reactant deposits otherwise is named at about that share, and etching is a net loss of the metal. Such rates assume an endless supply of gas. Self-limited growth needn't be saturated, since the cycle may clear the residues that stop a reactant by itself. A window is where growth is self-limited, the metal's share of the deposit is within 9 at.% of the film's, the precursor doesn't go on depositing with its residues, and no foreign solid is named. One is named only if it's favoured at the end of every dose (in unlimited growth, of the precursor's), among the elements and the incomplete set of compounds, nearly all binary, that were calculated. The face also has to hold over one atom a nm² of each of its foreign elements, even if only in whole ligands, so a solid may be favoured within a window too. Of several, the one that gains most for each of its atoms is named, though another may be more stable. Wherever growth passed those tests as self-limited, up to five cycles were also run with the precursor's dose 100 times as long, and likewise with that of any co-reactant with Al or Zn. The precursor's part of a deposit is its metal, and that co-reactant's is all the rest. Unless that part was then under 4.5 atoms a nm², or under 7.5 times the usual growth, whole runs followed with the dose 10 and 100 times as long, and one that swings gives its mean. A rise from one length to the next is steep if each usual dose's length adds over 0.15 atoms a nm², and over a quarter of the usual growth. Growth doesn't count as self-limited where that part passes 45 atoms a nm² (80 for the precursor on a metal, with a co-reactant of Si or B, or with one of Al or Zn where the precursor alone deposits under 0.15) with or after a steep rise, even if it then levels off. Where the hundredfold dose gave under 45, but over 13.5 and over 22.5 times the usual growth, a dose 1,000 times as long was run too, which counts only if its own rise is steep. All those runs start from the clean face, which a longer dose can poison sooner, so a rise can be missed. The amounts are given up to 400 °C, and not for the further runs. All four functionals put every checked deposition from a halide, a carbonyl or RuO4 too far uphill, by about half of its enthalpy's mean size, so a lack of growth, or etching, may be false even where they agree.", "doubt": "The precursor's carbon has no sink in the model's main runs, so any that stays shuts the face, and limits the growth by assumption. A lack of deposition by the precursor alone, or a window's upper end, is therefore no sign that it's stable. In the other limit, if its carbon can also become graphite with no barrier, which may be too easy, the precursor alone first goes on depositing at 325 °C in rev-vdW-DF2. Only bare C atoms and chains become graphite, so any other fragments can jam the face, and delay that by over 100 K. RhO2 leaves as fast as its vapour pressure in the model allows at 350 to 400 °C in RPBE. That rate is an upper bound, and the pressure can be several powers of ten off, so any etching, onset or end of growth there is unsure. Growth counts as self-limited at 400 to 450 °C in optB88-vdW, though it's unlimited at a lower temperature. Only thresholds tell the two apart, so it may still rise in step with the dose. Whether rev-vdW-DF2 has a window rests on which adsorbates are assumed to crowd each other.", "rev-vdW-DF2": {"outcomes": {"50 to 125 °C": "no growth of Rh, with solid C favoured", "150 °C": "self-limited growth, with solid C favoured", "175 to 475 °C": "self-limited growth", "500 to 575 °C": "growth; the deposit rises steeply with a longer dose of Rh(EtCp)(CO)2, to several layers", "600 to 650 °C": "unlimited growth, with solid C favoured"}, "°C": [100, 150, 200, 250, 300, 350, 400], "Rh in a cycle": [0, 2.6, 3.1, 3.4, 4.2, 4.6, 4.7], "Rh from the precursor alone, with no sink for its carbon": [0, 0, 0, 0.0074, 0.013, 0.021, 0.024], "Rh from the precursor alone, if its residues can form solids, and its carbon graphite, with no barrier": [0, 0, 0, 12, 17], "C left in broken ligands by its first dose": [15, 20, 20, 20, 20, 20, 20], "at_125_°C_where_the_cycles_give_no_growth": {"left_on_each_nm2": {"O*": 14, "CCHC*": 2.5, "CCHCHC(C)CHC*": 1.0, "CHCCH*": 0.53}, "most_limiting_step": "Rh(EtCp)(CO)2* → Rh(cyclo[C(CHCH3)CHCHCHCH])(CO)2* + H*, in the dose and purge of Rh(EtCp)(CO)2. Its barrier on the bare face is 0.53 eV. Made ten times faster both ways, it raises the growth a few cycles later from 0.0017 to 0.0078, the most of 16 tried that pile up no residue. Over the last 20 of 200 more cycles the mean growth is 0.0017 with that haste, and 0.00053 without."}}, "r²SCAN+rVV10": {"outcomes": {"50 to 175 °C": "no growth of Rh, with solid C favoured", "200 °C": "self-limited growth, with solid C favoured", "225 to 525 °C": "self-limited growth", "550 to 600 °C": "growth; the deposit rises steeply with a longer dose of Rh(EtCp)(CO)2, to several layers", "625 to 650 °C": "unlimited growth, with solid C favoured"}, "°C": [100, 150, 200, 250, 300, 350, 400], "Rh in a cycle": [0, 0, 1.6, 3.0, 3.0, 3.3, 4.2], "Rh from the precursor alone, with no sink for its carbon": [0.0077, 0, 0, 0, 0, 0, 0], "Rh from the precursor alone, if its residues can form solids, and its carbon graphite, with no barrier": [0.0077, 0, 0, 0, 0.022, 0.068, 7.9], "C left in broken ligands by its first dose": [14, 19, 21, 21, 21, 21, 21], "at_175_°C_where_the_cycles_give_no_growth": {"left_on_each_nm2": {"O*": 14, "CCHC*": 2.7, "CHCCH*": 1.1, "CCHCHC(C)CHC*": 0.72}, "most_limiting_step": "Rh(EtCp)(CO)2* → Rh(cyclo[C(CHCH3)CHCHCHCH])(CO)2* + H*, in the dose and purge of Rh(EtCp)(CO)2. Its barrier on the bare face is 0.50 eV. Made ten times faster both ways, it raises the growth a few cycles later from 0.0003 to 0.001, the most of 1 tried that pile up no residue. Over the last 20 of 200 more cycles the mean growth is 0.00057 with that haste, and 0.0003 without."}}, "optB88-vdW": {"outcomes": {"50 to 125 °C": "no growth of Rh, with solid C favoured", "150 °C": "self-limited growth, with solid C favoured", "175 to 300 °C": "self-limited growth", "325 to 350 °C": "growth; the deposit rises steeply with a longer dose of Rh(EtCp)(CO)2, to several layers", "375 °C": "unlimited growth, with solid C favoured", "400 to 450 °C": "self-limited growth", "475 °C": "growth; the deposit rises steeply with a longer dose of Rh(EtCp)(CO)2, to several layers", "500 to 650 °C": "unlimited growth, with solid C favoured"}, "°C": [100, 150, 200, 250, 300, 350, 400], "Rh in a cycle": [0, 3.5, 3.8, 5.5, 12, 26, 18], "Rh from the precursor alone, with no sink for its carbon": [0.011, 0.011, 0.029, 0.028, 0.033, 0.053, 0.37], "Rh from the precursor alone, if its residues can form solids, and its carbon graphite, with no barrier": [0.011, 0.011, 0.27, 0.61, 110, 130], "atoms a nm² in a cycle with longer doses of Rh(EtCp)(CO)2": {"300 °C": {"times as long": [1, 10, 100], "Rh": [12, 35, 120]}, "325 °C": {"times as long": [1, 10, 100], "Rh": [17, 61, 220]}, "350 °C": {"times as long": [1, 10, 100], "Rh": [26, 110, 310]}}, "earlier_cycles_that_did_grow_where_the_last_doesn't,_if_ten_or_more": {"125 °C": 17}, "C left in broken ligands by its first dose": [15, 20, 20, 20, 20, 20, 20], "at_125_°C_where_the_cycles_give_no_growth": {"left_on_each_nm2": {"O*": 14, "CHCCH*": 1.8, "CCHC*": 1.5, "CCHCHC(C)CHC*": 0.75}, "most_limiting_step": "The face is still slowly filling with C, of which the doses remove less than they bring."}}, "RPBE": {"outcomes": {"50 to 125 °C": "no growth of Rh, with solid C favoured", "150 to 525 °C": "unlimited growth, with solid C favoured", "550 to 650 °C": "etching"}, "°C": [100, 150, 200, 250, 300, 350, 400], "Rh in a cycle": [0, 0.36, 390, 540, 1200, 1100, 730], "Rh from the precursor alone, with no sink for its carbon": [1.1, 0.35, 7.7, 10, 9.5, 28, 70], "Rh from the precursor alone, if its residues can form solids, and its carbon graphite, with no barrier": [1.1, 0.47, 120, 1800, 3800, 13000], "earlier_cycles_that_did_grow_where_the_last_doesn't,_if_ten_or_more": {"100 °C": 51, "125 °C": 20}, "C left in broken ligands by its first dose": [0.42, 4.9, 16, 16, 16, 17, 15], "at_125_°C_where_the_cycles_give_no_growth": {"left_on_each_nm2": {"O*": 8.0, "RhO(EtCp)*": 1.7, "CCHC*": 0.41, "CHCCH*": 0.36}, "most_limiting_step": "Rh(EtCp)* + O* → Rh(cyclo[C(CHCH3)CHCHCHCH])* + OH*, in the dose and purge of Rh(EtCp)(CO)2. Its barrier on the bare face is 1.09 eV. Made ten times faster both ways, it raises the growth a few cycles later from 0.059 to 0.4, the most of 17 tried that pile up no residue. Over the last 20 of 200 more cycles the mean growth is 0.17 with that haste, and 0.063 without."}}, "rev-vdW-DF2, if every adsorbate crowds every other": {"50 to 300 °C": "no growth of Rh, with solid C favoured", "325 °C": "no growth of Rh, with solid RhO2 favoured", "350 to 650 °C": "unlimited growth, with solid C favoured"}}, "one_simulated_cycle": {"about": "Cycle 3 of rev-vdW-DF2's simulation at 300 °C, on each nm². Only the largest amounts are given.", "doses": [{"dose": "Rh(EtCp)(CO)2", "gases_given_off_less_taken_up": {"H2(g)": 7.0, "CO2(g)": 6.8, "Rh(EtCp)(CO)2(g)": -4.2, "CO(g)": 2.4, "H2O(g)": 1.8, "cyclo[C(CHCH3)CHCHCHCH](g)": 1.2}, "left_after_its_purge": {"O*": 3.8, "CCHCHCHCCHC*": 1.8, "CCHCHC(C)CHC*": 0.78, "CCHC*": 0.54}}, {"dose": "O2", "gases_given_off_less_taken_up": {"O2(g)": -27, "CO2(g)": 20, "H2O(g)": 4.5, "H2(g)": 0.48, "CH2CO(g)": 0.0057}, "left_after_its_purge": {"O*": 14}}, {"dose": "NH3", "gases_given_off_less_taken_up": {"O2(g)": 0.11}, "left_after_its_purge": {"O*": 13}}]}, "simulated_window_up_to_400_°C": {"rev-vdW-DF2": "175 to 400 °C", "r²SCAN+rVV10": "225 to 400 °C", "optB88-vdW": "175 to 300 and 400 °C", "RPBE": "none", "agreement": "The functionals disagree on whether there is one.", "rev-vdW-DF2, if every adsorbate crowds every other": "none", "rev-vdW-DF2, if the steps whose tops weren't found have no barrier": "175 to 400 °C", "what the precursor's own deposition leaves of each window if its carbon can also become graphite with no barrier": {"rev-vdW-DF2": "175 to 325 °C", "r²SCAN+rVV10": "225 to 350 °C", "optB88-vdW": "175 to 300 °C"}, "caveat": "Within rev-vdW-DF2's window, a long dose of the precursor by itself favours solid C. It might go on decomposing on that solid, which the model can't show, so a real window may end far lower.", "solids_within_a_cycle": "At 300 °C rev-vdW-DF2 favours solid C after Rh(EtCp)(CO)2, by 0.83 eV an atom; and RhO2 after O2, by 0.40 eV an atom; and RhO2 after NH3, by 0.39 eV an atom. The model keeps such atoms on top, for another dose to remove, so a real film may be less pure, or that solid.", "self-limited growth, without the window's other conditions": {"rev-vdW-DF2": "150 to 400 °C", "r²SCAN+rVV10": "200 to 400 °C", "optB88-vdW": "150 to 300 and 400 °C", "RPBE": "none"}}}